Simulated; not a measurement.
{"formula": "Sc6Co5Ga", "space_group": "Immm", "property": "relaxed structure and formation energy", "method": {"name": "r²SCAN", "program": "dft", "known_error": "On magnetic metals in our tests, it missed measured formation enthalpies by 0.08 eV per atom and volumes by 2% on average. Its competing phases and elements may have used any of our builds. Put on one zero, their energies agreed within 0.13 meV per atom in nine of ten, but about one magnetic run in fifty ended in another state."}, "notes": ["A learned potential took the relaxation's first steps, and DFT finished it. No distortion of lower symmetry was looked for, except any that an order of spins or orbitals brings, so the crystal may be unstable against one.", "The hull is built from a list of measured and predicted phases of these elements, in the same method. Most of those were relaxed by a learned potential and then loosely by DFT, which in a few left the potential's cell as it was.", "In our tests the cohesive energies of 22 transition metals missed by 0.4 eV per atom on average, and a compound carries its elements' errors in proportion.", "The states at the Fermi level are averaged over about 0.1 eV.", "A label such as Sc1 counts that element's sites, in the structure's order.", "The formation energy is relative to hcp Sc (ferromagnetic in r²SCAN, unlike the real metal; the moments lower that metal by about 40 meV per Sc atom), ferromagnetic fcc Co (lower in r²SCAN than its usual form) and α-Ga.", "Our list of phases has no other structure of this formula, so none was compared.", "r²SCAN puts the magnetic metals Cr, Fe and Co too low in energy beside many of their compounds, so one that has been made can seem unstable, most of all where that element is among its competing phases. In our tests, the formation energies of CoSb, Co₂P, Zr₂Co, HfCo₂, FeGe, FeSi and Cr₃Si lay about 0.1 to 0.2 eV per atom above measured ones, but those of Pt's alloys with Cr or Fe (CrPt₃, FePt, FePt₃ and Fe₃Pt) lay about as far below.", "r²SCAN can give a metal moments that are too large, or that the real one lacks, and can choose the wrong order."], "structure": {"cell": {"a": 4.508, "b": 6.43, "c": 13.508}, "sites": [["Sc", "4g", 0, 0.2339, 0], ["Sc", "8l", 0, 0.2576, 0.3282], ["Co", "2b", 0, 0.5, 0.5], ["Co", "4i", 0, 0, 0.1663], ["Co", "4j", 0.5, 0, 0.3376], ["Ga", "2c", 0.5, 0.5, 0]], "relaxed_in": "r²SCAN", "before_relaxation": {"source": "a calculated one from the Alexandria database", "space_group": "Immm", "cell": {"a": 4.456, "b": 6.383, "c": 13.391}, "sites": [["Sc", "4g", 0, 0.2374, 0], ["Sc", "8l", 0, 0.2558, 0.3292], ["Co", "2b", 0, 0.5, 0.5], ["Co", "4i", 0, 0, 0.1669], ["Co", "4j", 0.5, 0, 0.3363], ["Ga", "2c", 0.5, 0.5, 0]]}}, "values": {"formation_energy_eV_per_atom": -0.364, "energy_above_hull_meV_per_atom": 13, "cohesive_energy_eV_per_atom": 4.58, "band_gap_eV": 0.0, "states_at_fermi_level_per_eV_per_atom": 0.45, "unenhanced_sommerfeld_coefficient_mJ_per_K2_per_mol_of_atoms": 1.06, "density_g_per_cm3": 5.38, "volume_Å3_per_atom": 16.31, "magnetic_order": "ferromagnetic", "kind_of_order_is_decided_in_this_method": true, "net_moment_μB_per_formula_unit": 2.93, "dimensions_of_bonding": 3, "is_polar": false, "nearest_neighbours_Å": {"Sc–Co": 2.7, "Sc–Ga": 2.83}, "neighbours": {"Sc1": "6 Co (2 at 2.70, 2 at 2.71 and 2 at 2.78 Å), 2 Ga at 2.83 Å and 6 Sc (1 at 3.01, 4 at 3.24 and 1 at 3.42 Å)", "Sc2": "7 Co (1 at 2.73, 3 at 2.74 and 3 at 2.80 Å), 1 Ga at 2.85 Å and 6 Sc at 3.09 to 3.31 Å", "Co1": "8 Sc (4 at 2.71 and 4 at 2.80 Å), 4 Co at 3.18 Å and 2 Ga at 3.22 Å", "Co2": "8 Sc (2 at 2.70 and 6 at 2.74 Å) and 6 Co (2 at 3.18, 2 at 3.22 and 2 at 3.23 Å)", "Co3": "8 Sc (2 at 2.73, 2 at 2.78 and 4 at 2.80 Å), 2 Ga at 3.14 Å and 4 Co (2 at 3.22 and 2 at 3.23 Å)", "Ga": "8 Sc (4 at 2.83 and 4 at 2.85 Å) and 6 Co (4 at 3.14 and 2 at 3.22 Å)"}, "lowest_mixture_of_other_formulas": [{"formula": "ScCo", "space_group": "Pm-3m", "share_of_atoms": 0.5, "formation_energy_eV_per_atom": -0.295, "structure_is_from": "the Materials Project"}, {"formula": "Sc3Co2Ga", "space_group": "P4/mmm", "share_of_atoms": 0.5, "formation_energy_eV_per_atom": -0.459, "structure_is_from": "Alexandria"}], "energy_above_that_mixture_meV_per_atom": 13}, "notes_on_the_results": {"notes": ["The relaxed crystal is itself among the listed phases, one from Alexandria."]}, "run_times": {"relaxation_and_ground_state": ["The learned potential PET-OMat, first guess at the structure, which DFT may not use (12 atoms): 11 s on 4 vCPUs (AMD EPYC).", "r²SCAN single point, 2 runs (12 atoms): 13 s (240 k-points, light settings) and 18 s (48 k-points, spin-polarised) on 4 vCPUs (AMD EPYC).", "r²SCAN single point, 28 runs (spin-polarised): from 10 s (12 atoms, 240 k-points, light settings) to 76 s (24 atoms, 288 k-points) on 16 vCPUs, summing to 15 min.", "r²SCAN relaxation, 4 runs (spin-polarised): from 25 s (12 atoms, 192 k-points, 6 steps) to 74 s (24 atoms, 120 k-points, 6 steps) on 16 vCPUs (AMD EPYC), summing to 2.9 min.", "r²SCAN single point (12 atoms, 240 k-points, spin-polarised, light settings): 23 s on 16 vCPUs (AMD EPYC).", "r²SCAN single point with band energies (12 atoms, 576 k-points, bands at 193 k-points, spin-polarised): 32 s on 16 vCPUs (AMD EPYC).", "Together these used 5.2 vCPU-hours."]}}